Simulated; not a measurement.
{"formula": "SnO2", "space_group": "P4_2/mnm", "property": "sound speeds, the Debye temperature, and rough estimates of the thermal conductivity", "method": {"name": "Christoffel's equation for sound, starting from the crystal as relaxed in PBE+D3", "program": "dft", "run_in": "PBE+D3", "by_quantity": ["Debye temperature, longitudinal speed of sound, transverse speed of sound: PBE+D3, from the elastic constants"], "in_general": "The elastic constants, from strained cells in the ground state's own method, give the speeds and the Debye temperature. Cahill's model gives the conductivity of a glass, and Slack's formula a rough one for the crystal, with no scattering calculated and the anharmonicity guessed from Poisson's ratio. In our test on 51 measured crystals, with r²SCAN's elastic constants, Slack's was typically off by a factor of 2.6, either way. The ground state's own program gives the stresses. Our own scripts fit the elastic constants to them, and apply the published formulas."}, "values": {"longitudinal_sound_speed_of_a_polycrystal_in_km/s": 6.63, "shear_sound_speed_of_a_polycrystal_in_km/s": 3.57, "Debye_mean_of_the_sound_speeds_in_km/s": 3.87, "highest_sound_speed_in_any_direction_in_km/s": 7.58, "lowest_sound_speed_in_any_direction_in_km/s": 2.19, "acoustic_impedance_of_a_polycrystal_in_MRayl": 44.7, "Debye_temperature_from_the_elastic_constants_in_K": 498, "least_lattice_thermal_conductivity_at_300_K_by_Cahill's_model_in_W/(m_K)": 1.18, "lattice_thermal_conductivity_at_300_K_by_Slack's_formula_in_W/(m_K)": 14.7}, "structure": {"cell": {"a": 4.794, "c": 3.23}, "sites": [["Sn", "2a", 0, 0, 0], ["O", "4f", 0.3062, 0.3062, 0]], "relaxed_in": "PBE+D3", "starting_structure": "a measured one from the Crystallography Open Database"}, "notes_on_the_results": {"notes": ["Sound, from the elastic constants by the DFT code's PBE+D3: in a polycrystal 6.63 km/s lengthwise and 3.57 in shear, from a bulk modulus of 182 GPa, a shear modulus of 85.7 GPa and a density of 6.74 g/cm³. Its acoustic impedance is 44.7 MRayl.", "The three waves' speeds in km/s are 5.70, 5.28 and 3.60 along a; 7.58, 3.60 and 3.60 along c. Over all directions they range from 2.19 to 7.58.", "Debye temperature: 498 K, from a mean speed of 3.87 km/s, which is over the single crystal's directions and weights the slowest waves most.", "Cahill's model gives 1.18 W/(m K) at 300 K for the conductivity that its lattice would have as a glass, which is roughly the least that it could have.", "Slack's formula gives 15 W/(m K) at 300 K, for 6 atoms in the primitive cell and a Grüneisen parameter of 1.75, which is only guessed from Poisson's ratio, 0.30. No scattering of phonons was calculated."]}, "run_times": {"this_calculation": ["PBE+D3 relaxation in a fixed cell for the elastic constants, 2 runs (6 atoms, 648 k-points, 4 steps): 7 to 9 s each on 16 vCPUs (Intel Xeon).", "PBE+D3 relaxation in a fixed cell for the elastic constants, 2 runs (6 atoms, 648 k-points, 3 steps): 16 to 55 s each on 4 vCPUs (Intel Xeon).", "Together these used 9.0 vCPU-minutes."]}}